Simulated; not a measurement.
{"title": "Oxidant's insertion, on α-cristobalite SiO₂(101) with 4.9 single silanols per nm²: first SiH₂(NEt₂)₂ binds at O–H and loses NEt₂ as HNEt₂; and in this step O₃ enters the grafted atom's bond to H", "sort": "oxidant's insertion", "process": "Steps of this sort occur in a co-reactant's half-cycle of atomic layer deposition. These molecules and this surface are one of many combinations that were calculated for comparison, and need not be a working process.", "equation": "O–SiH₂(NEt₂)* + O₃ → O–SiH(NEt₂)(OOOH)*", "notation": "A star marks what is bound to the surface. The atoms before a grafted atom count the surface's hydrogens that its ligands have taken, and it may be bonded to more. NEt₂ is diethylamido.", "surface": "α-cristobalite SiO₂(101) with 4.9 single silanols per nm², carrying the product of O–H* + SiH₂(NEt₂)₂ → O–SiH₂(NEt₂)* + HNEt₂. Its Si atom is bonded to one O of the face's own", "molecules": ["SiH₂(NEt₂)₂, bis(diethylamino)silane (BDEAS)", "O₃, ozone"], "method": {"slab": "The slab was cut from the bulk crystal, with two sheets of tetrahedra. Its lowest layers are held at the bulk's places, and their cut bonds are capped with H. Its top was annealed with the learned potential PET-MAD-S 1.6, and r²SCAN+rVV10 then chose among several forms. The cell has r²SCAN+rVV10's own lattice constants. For this record DFT relaxed all but the 40 held atoms of the slab's 129 (Si₃₃C₄H₂₇NO₆₄), in a periodic cell of 12.86 by 12.86 Å at 99° (1.63 nm²) that is 27.5 Å high.", "dft": "Plane-wave PAW DFT in our DFT code, with a cutoff of 540 eV (around which the plane waves fade out), the Γ point alone, Gaussian smearing of 0.01 eV and a dipole correction. Each gas is one molecule in a box, at the same cutoff. Structures were converged on r²SCAN+rVV10's own forces, to 0.03 eV/Å unless a doubt says otherwise, by our optimiser, in which a learned potential only chooses the next point. Each energy is then a single point with a search for lower electronic states, magnetic ones included. The values in HSE06-D3(BJ), rev-vdW-DF2, RPBE and ωB97M-V are such single points on r²SCAN+rVV10's structures, and not those methods' own minima or saddles. RPBE has no dispersion term, so can put a state that dispersion binds, as it does a large adsorbed molecule, far too high.", "search": "Paths were searched with the potential PET-MAD (PET-MAD-S 1.6, learned from r²SCAN without spin), with D3(BJ) added. From 2 choices of reacting atoms it relaxed 224 poses with the bonds half made, tried to climb from 36 of them to saddles, and drove the bonds from 20 other starts, and found 19 paths, repeats included. A second learned potential made 166 further searches for saddles and relaxed 200 poses of the adsorbed gas. The path that is given began as the second potential's proposal. 6 of the lowest paths were then tried in DFT. The record gives one that runs downhill from the gas if there is one, and otherwise the lowest, preferring those without side reactions. Each saddle has a negative curvature in DFT, and was followed down on both sides. A lower path, or another reaction altogether, may exist. Any barrier between the gas and the path's start wasn't searched for in DFT.", "clusters": "A value “on a cluster” is the slab's in ωB97M-V, plus the named method's less ωB97M-V's on H5NO4Si, which is cut from each structure around the reacting atoms, with H on its 3 cut bonds. A gas is its own cluster. Those runs are our DFT code's, all-electron and scalar-relativistic, with the functionals in x2c-TZVPPall with added diffuse functions, and with no counterpoise correction. CCSD(T) is on restricted Hartree–Fock orbitals, with a frozen core and frozen natural orbitals, in x2c-TZVPPall, and MP2 adds the step to x2c-QZVPPall with diffuse functions, without extrapolating. Whatever the cluster leaves out, such as most of a molecule's binding by dispersion, stays the hybrid's.", "zero_point_terms": "They are harmonic, from the vibrations of 8 atoms at and around the reacting bonds, with all the others held. Each is for r²SCAN+rVV10's own states, and needn't suit a method whose value is between others."}, "known_errors": ["This sort of step hasn't been checked against measurements. Where 17 of our saddles' energies from the gas were set against experiments, mostly for small molecules on silicon and metals, r²SCAN+rVV10 was off by 0.38 eV on average (70% of their mean size), and too low in 16. On the same structures the error was 0.30 eV (55%) in rev-vdW-DF2, 0.28 eV (51%) in RPBE.", "In 97 random steps of this kind, searched with one potential, a second search with twice the tries found a path more than 0.1 eV lower, or one with no barrier, in 16, where barriers averaged 0.9 eV. Three slower ones hadn't ended, and neither search can find a mechanism that wasn't among its routes.", "On our structures, mostly of non-metals, VASP's single points repeated 133 of r²SCAN+rVV10's barriers to 0.008 eV on average (1% of their mean size), and 159 reaction energies to 0.012 eV (1%). A finer k-mesh moved such values by under 0.01 eV on average (under 1%), and by 0.17 eV at most.", "Energies are electronic ones, extrapolated to no smearing, with no zero-point, thermal or entropy terms and no spin–orbit coupling. They hold for this slab and coverage, and the slab's size wasn't varied for this case."], "doubts": ["Ozone is partly a diradical, which one determinant describes poorly, so its barriers are less sure than the others'.", "Some of these results are doubtful; see the notes after them."], "reacting_bonds": {"site_and_mechanism": "with an end oxygen going to each atom", "bonds_to_form": ["Si112–O130", "H113–O132"], "bonds_to_break": ["Si112–H113"]}, "outcome": "One saddle was found on the path.", "values": [{"quantity": "barrier", "definition": "The energy of the saddle less that of the adsorbed complex. The path itself starts 0.23 eV above the latter, and no barrier between those two was calculated.", "eV": {"r²SCAN+rVV10": 0.43, "CCSD(T) on a cluster": null, "HSE06-D3(BJ)": 0.34, "rev-vdW-DF2": 0.42, "RPBE": 0.34, "ωB97M-V": 0.39}, "agreement": "The slab's 4 methods with dispersion span 0.09 eV, or 21% of r²SCAN+rVV10's value.", "zero_point_term_to_add_eV": {"r²SCAN+rVV10": -0.09}}, {"quantity": "saddle's energy from the gas", "definition": "The energy of the saddle less that of the reactants apart. It's negative where the saddle lies below the gas's level.", "eV": {"r²SCAN+rVV10": -0.11, "CCSD(T) on a cluster": null, "HSE06-D3(BJ)": 0.16, "rev-vdW-DF2": -0.07, "RPBE": 0.27, "ωB97M-V": 0.37}, "agreement": "The slab's 4 methods with dispersion disagree on the sign, and span 0.48 eV, or 436% of r²SCAN+rVV10's value. RPBE, without dispersion, has the opposite sign to r²SCAN+rVV10.", "zero_point_term_to_add_eV": {"r²SCAN+rVV10": -0.04}}, {"quantity": "reverse barrier", "definition": "The energy of the saddle less that of the path's end.", "eV": {"r²SCAN+rVV10": 3.56, "CCSD(T) on a cluster": null, "HSE06-D3(BJ)": 3.79, "rev-vdW-DF2": 3.2, "RPBE": 3.16, "ωB97M-V": 4.3}, "agreement": "The slab's 4 methods with dispersion span 1.10 eV, or 31% of r²SCAN+rVV10's value.", "zero_point_term_to_add_eV": {"r²SCAN+rVV10": -0.23}}, {"quantity": "adsorption energy", "definition": "The energy of the adsorbed complex less that of the reactants apart. It's negative where the gas binds. Only places near the reacting sites were searched.", "eV": {"r²SCAN+rVV10": -0.54, "CCSD(T) on a cluster": null, "HSE06-D3(BJ)": -0.17, "rev-vdW-DF2": -0.49, "RPBE": -0.07, "ωB97M-V": -0.02}, "agreement": "The slab's 4 methods with dispersion agree on the sign, and span 0.52 eV, or 96% of r²SCAN+rVV10's value. RPBE, without dispersion, has the same sign as r²SCAN+rVV10.", "zero_point_term_to_add_eV": {"r²SCAN+rVV10": 0.05}}, {"quantity": "reaction energy", "definition": "The energy of the path's end less that of the reactants apart. It's negative where the step releases energy. The product is the minimum in which this path ends, and may not be the lowest.", "eV": {"r²SCAN+rVV10": -3.67, "CCSD(T) on a cluster": null, "HSE06-D3(BJ)": -3.62, "rev-vdW-DF2": -3.27, "RPBE": -2.89, "ωB97M-V": -3.92}, "agreement": "The slab's 4 methods with dispersion agree on the sign, and span 0.65 eV, or 18% of r²SCAN+rVV10's value. RPBE, without dispersion, has the same sign as r²SCAN+rVV10.", "zero_point_term_to_add_eV": {"r²SCAN+rVV10": 0.18}}, {"quantity": "reaction energy to the lowest product found", "definition": "The same equation's energy, to the lowest product of a separate search over sites and conformers, which a learned potential proposed and DFT relaxed. No path to that product was calculated. This case's series take this value. Its route or site, before it relaxed: with an end oxygen going to each atom. In it Si112 is bonded to H113, O105, O130 and N117; H114 is bonded to O132; O130 is bonded to O131 and Si112; O132 is bonded to H114 and O131. It's the lower of the two in r²SCAN+rVV10, but in RPBE the product of the plain reaction energy lies lower.", "eV": {"r²SCAN+rVV10": -3.99, "HSE06-D3(BJ)": -3.92, "rev-vdW-DF2": -3.55, "RPBE": -2.8, "ωB97M-V": -4.23}, "agreement": "The slab's 4 methods with dispersion agree on the sign, and span 0.68 eV, or 17% of r²SCAN+rVV10's value. RPBE, without dispersion, has the same sign as r²SCAN+rVV10."}], "rate_constants": {"about": "log₁₀ of rates in s⁻¹ over one saddle at one site, by harmonic transition-state theory. Each takes its method's energies, and r²SCAN+rVV10's quantum vibrations of the atoms that the zero-point terms cover, with those under 50 cm⁻¹ raised to that. The spread is that of the methods with dispersion. It isn't the whole error, since tunnelling, other paths, anharmonic motion and the other atoms' entropy are left out. None is given where a barrier is too low for the theory, or from a molecule that the method binds by under 3kT. They haven't been checked against measurements, and aren't rates of growth or etching.", "tables": [{"of": "From the gas over the saddle. It's for a free site and an ideal gas at 1 Torr, and holds while adsorbed molecules mostly desorb again. None is given where they would mostly fill the site.", "rates": [{"celsius": 100, "log10_per_second": {"r²SCAN+rVV10": 3.6, "HSE06-D3(BJ)": -0.1, "rev-vdW-DF2": 3.0, "RPBE": -1.6, "ωB97M-V": -3.0}, "spread_in_decades": 6.6}, {"celsius": 200, "log10_per_second": {"r²SCAN+rVV10": 3.3, "HSE06-D3(BJ)": 0.4, "rev-vdW-DF2": 2.8, "RPBE": -0.8, "ωB97M-V": -1.9}, "spread_in_decades": 5.2}, {"celsius": 300, "log10_per_second": {"r²SCAN+rVV10": 3.1, "HSE06-D3(BJ)": 0.7, "rev-vdW-DF2": 2.7, "RPBE": -0.2, "ωB97M-V": -1.1}, "spread_in_decades": 4.2}, {"celsius": 400, "log10_per_second": {"r²SCAN+rVV10": 3.0, "HSE06-D3(BJ)": 1.0, "rev-vdW-DF2": 2.7, "RPBE": 0.2, "ωB97M-V": -0.6}, "spread_in_decades": 3.6}]}, {"of": "From the adsorbed complex over the saddle. The molecule can desorb instead, so this doesn't rank gases by how readily they react.", "rates": [{"celsius": 100, "log10_per_second": {"r²SCAN+rVV10": 8.4, "HSE06-D3(BJ)": 9.6, "rev-vdW-DF2": 8.4, "RPBE": null, "ωB97M-V": null}}, {"celsius": 200, "log10_per_second": {"r²SCAN+rVV10": 9.4, "HSE06-D3(BJ)": 10.4, "rev-vdW-DF2": 9.5, "RPBE": null, "ωB97M-V": null}}, {"celsius": 300, "log10_per_second": {"r²SCAN+rVV10": 10.1, "HSE06-D3(BJ)": null, "rev-vdW-DF2": 10.1, "RPBE": null, "ωB97M-V": null}}, {"celsius": 400, "log10_per_second": {"r²SCAN+rVV10": 10.6, "HSE06-D3(BJ)": null, "rev-vdW-DF2": 10.6, "RPBE": null, "ωB97M-V": null}}]}, {"of": "Backwards from the path's end over the saddle.", "rates": [{"celsius": 100, "log10_per_second": {"r²SCAN+rVV10": -31.4, "HSE06-D3(BJ)": -34.5, "rev-vdW-DF2": -26.6, "RPBE": -26.0, "ωB97M-V": -41.4}, "spread_in_decades": 14.8}, {"celsius": 200, "log10_per_second": {"r²SCAN+rVV10": -21.7, "HSE06-D3(BJ)": -24.2, "rev-vdW-DF2": -18.0, "RPBE": -17.5, "ωB97M-V": -29.6}, "spread_in_decades": 11.6}, {"celsius": 300, "log10_per_second": {"r²SCAN+rVV10": -15.4, "HSE06-D3(BJ)": -17.4, "rev-vdW-DF2": -12.3, "RPBE": -11.9, "ωB97M-V": -21.9}, "spread_in_decades": 9.6}, {"celsius": 400, "log10_per_second": {"r²SCAN+rVV10": -11.0, "HSE06-D3(BJ)": -12.7, "rev-vdW-DF2": -8.3, "RPBE": -8.0, "ωB97M-V": -16.5}, "spread_in_decades": 8.2}]}]}, "notes": ["CCSD(T) on a cluster gave no energy for the arriving gas, the saddle and the adsorbed complex. A closed shell or a doublet on the cluster can't stand for the slab's spin."], "states": {"about": "All of these are r²SCAN+rVV10's, unless a key names another method. An atom's number is its place in the cell, and a bonded neighbour is any atom within about 1.3 times the sum of the covalent radii, which at a saddle can be a mere contact. Energies count from the surface before the step, with any arriving gas far away. An imaginary wavenumber is from DFT's curvature along a direction that the optimiser's model gave, so its size is a lower limit. Stiff vibrations are the harmonic ones above 1300 cm⁻¹, of the atoms around the reacting bonds alone. Atoms' moments are Hirshfeld's. A slab's gap and edges are those of the whole thin slab at its k-points, surface states and underside included, so they aren't the material's own. Where a molecule has no bound empty level, its LUMO is a state of its box. The dipole is the whole cell's, and is positive where its positive end is on top.", "in_order": [{"state": "the surface before the step", "is": "a minimum", "lengths_Å": {"Si112–H113": 1.48}, "stiff_vibrations_per_cm": [2223, 2232], "bonded_neighbours_Å": {"Si112": "H114 1.48, H113 1.48, O105 1.63, N117 1.75", "H113": "Si112 1.48"}, "bader_charges_e": {"Si112": 3.05, "H113": -0.7}, "gap_eV": {"r²SCAN+rVV10": 5.18, "HSE06-D3(BJ)": 6.03}, "band_edges_from_the_vacuum_eV": {"r²SCAN+rVV10": {"highest_filled": -6.22, "lowest_empty": -1.04}, "HSE06-D3(BJ)": {"highest_filled": -6.9, "lowest_empty": -0.87}}, "dipole_e_Å": 0.4}, {"state": "the arriving gas", "is": "a molecule of O₃", "bonded_neighbours_Å": {"O130": "O131 1.27", "O132": "O131 1.27"}, "bader_charges_e": {"O130": -0.1, "O132": -0.1}, "moments_muB": {"molecule": 0.0, "O130": 0.34, "O132": -0.34}, "homo_lumo_gap_eV": {"r²SCAN+rVV10": 2.37, "HSE06-D3(BJ)": 4.42}}, {"state": "the adsorbed complex", "is": "a minimum off the path, the lowest that was found with the gas whole, which may lie at another site", "energy_eV": -0.54, "lengths_Å": {"O132–H103": 1.7, "O130–Si112": 2.74}, "stiff_vibrations_per_cm": [2222, 2250], "bonded_neighbours_Å": {"H103": "O99 0.99", "Si112": "H113 1.48, H114 1.48, O105 1.61, N117 1.76", "O130": "O131 1.29", "O132": "O131 1.32"}, "bader_charges_e": {"H103": 0.65, "Si112": 3.07, "O130": -0.23, "O132": -0.33, "sum over the atoms from the gas": -0.44}, "moments_muB": {"cell": 0.0, "N117": 0.26, "O132": -0.26, "O131": -0.18}, "gap_eV": {"r²SCAN+rVV10": 1.39, "HSE06-D3(BJ)": 2.29}, "dipole_e_Å": 0.45}, {"state": "the path's start", "is": "a minimum", "energy_eV": -0.31, "lengths_Å": {"Si112–O130": 3.04, "H113–O132": 2.37, "Si112–H113": 1.48}}, {"state": "the saddle", "is": "a saddle", "energy_eV": -0.11, "lengths_Å": {"Si112–O130": 3.26, "H113–O132": 1.44, "Si112–H113": 1.61}, "angles_deg": {"H113–Si112–O130": 48, "Si112–H113–O132": 162}, "imaginary_wavenumber_per_cm": 393, "stiff_vibrations_per_cm": [2234], "bonded_neighbours_Å": {"Si112": "H114 1.48, H113 1.61, O105 1.60, N117 1.71", "H113": "Si112 1.61", "O130": "O131 1.31", "O132": "O131 1.32"}, "bader_charges_e": {"Si112": 2.95, "H113": -0.34, "O130": -0.31, "O132": -0.26, "sum over the atoms from the gas": -0.45}, "moments_muB": {"cell": 0.0, "O130": 0.3, "O131": 0.2, "O132": -0.14, "N117": -0.11}, "gap_eV": {"r²SCAN+rVV10": 1.35, "HSE06-D3(BJ)": 2.26}, "dipole_e_Å": 0.38}, {"state": "the path's end", "is": "a minimum", "energy_eV": -3.67, "lengths_Å": {"Si112–O130": 1.69, "H113–O132": 1.0, "Si112–H113": 2.67}, "stiff_vibrations_per_cm": [1537, 2288, 3180], "bonded_neighbours_Å": {"Si112": "H114 1.47, O105 1.62, O130 1.69, N117 1.73", "H113": "O132 1.00", "O130": "O131 1.50, Si112 1.69", "O132": "H113 1.00, O131 1.39"}, "bader_charges_e": {"Si112": 3.17, "H113": 0.58, "O130": -0.88, "O132": -0.53, "sum over the atoms from the gas": -1.48}, "gap_eV": {"r²SCAN+rVV10": 4.01, "HSE06-D3(BJ)": 5.48}, "dipole_e_Å": 0.34}]}, "structures": {"about": "Positions in Å of the reacting groups and the atoms that hold them, with the vacuum along +z. The slab is periodic in its plane, so two bonded atoms may be printed a cell apart. The minima and saddles are r²SCAN+rVV10's.", "the path's start": "O105 4.94 11.51 14.14; Si112 4.98 11.27 15.74; H113 5.12 12.56 16.48; H114 3.78 10.51 16.15; N117 6.34 10.29 16.20; O130 2.88 13.45 15.38; O131 3.64 14.53 15.47; O132 4.82 14.41 15.03", "the saddle": "O105 4.97 11.55 14.14; Si112 4.80 10.96 15.63; H113 4.67 12.24 16.61; H114 3.61 10.11 15.75; N117 6.16 10.08 16.19; O130 3.15 13.76 15.37; O131 3.24 13.83 16.68; O132 4.46 13.58 17.10", "the path's end": "O105 4.84 11.75 14.25; Si112 4.18 12.04 15.70; H113 4.26 13.96 17.55; H114 3.48 10.85 16.21; N117 5.36 12.55 16.85; O130 3.07 13.29 15.46; O131 2.63 13.44 16.88; O132 3.39 14.45 17.47"}, "notes_on_the_results": {"doubts": ["In the adsorbed state ozone has already taken about 0.4 of an electron, and the surface has a moment, so the gas has begun to react.", "Another proposed path, which might be lower, came to nothing in DFT. It reacted in another way first."]}, "run_times": ["search for the lowest product with the learned potential PET-MAD and D3(BJ), 2 runs (132 to 145 atoms): 593 to 860 s each on 16 vCPUs (AMD EPYC).", "first guesses at the step's saddles with the learned potential PET-MAD and D3(BJ), 2 runs (132 to 145 atoms): 410 to 593 s each on 16 vCPUs (AMD EPYC).", "relaxations with a learned potential, and not DFT, 3 runs (129 to 132 atoms): 31 to 53 s each on one shared H100.", "checks of the proposed structures with the learned potential PET-MAD and D3(BJ), 3 runs (132 to 145 atoms): 36 to 233 s each on 8 vCPUs (AMD EPYC, Intel Xeon).", "r²SCAN+rVV10 relaxation in our DFT code, with the learned potential PET-MAD choosing the steps, 15 runs (112 to 132 atoms): 32 to 900 s each on 16 vCPUs (AMD EPYC, Intel Xeon).", "r²SCAN+rVV10 single point in our DFT code, with a search for lower electronic states, 18 runs (112 to 132 atoms): 43 to 635 s each on 16 vCPUs (AMD EPYC, AMD EPYC 9755, Intel Xeon).", "r²SCAN+rVV10 relaxation of a molecule in our DFT code, with the learned potential PET-MAD choosing the steps (33 atoms): 34 s on 16 vCPUs (AMD EPYC).", "r²SCAN+rVV10 single point of a molecule in our DFT code, with a search for lower electronic states (33 atoms): 33 s on 16 vCPUs (AMD EPYC).", "search for the step's paths with the learned potential PET-MAD and D3(BJ) (132 atoms): 11,256 s on 16 vCPUs (AMD EPYC).", "searches for saddles and their ends with a learned potential, and not DFT, 3 runs (132 atoms): 44 to 116 s each on one shared H100.", "turning groups about their bonds, with no energies: 2 s on 4 vCPUs (Intel Xeon).", "r²SCAN+rVV10 relaxation of a molecule in our DFT code, with the learned potential PET-MAD choosing the steps, 2 runs (3 atoms): 18 to 55 s each on 8 vCPUs (AMD EPYC).", "r²SCAN+rVV10 single point of a molecule in our DFT code, with a search for lower electronic states, 2 runs (3 atoms): 31 to 55 s each on 8 vCPUs (AMD EPYC).", "r²SCAN+rVV10 search for saddles and their ends in our DFT code, with the learned potential PET-MAD choosing the steps, 5 runs (132 atoms): 1,338 to 31,102 s each on 16 vCPUs (AMD EPYC, Intel Xeon).", "rev-vdW-DF2 single point in our DFT code, with a search for lower electronic states, 2 runs (129 to 132 atoms): 41 to 103 s each on 16 vCPUs (AMD EPYC, Intel Xeon).", "RPBE single point in our DFT code, with a search for lower electronic states, 2 runs (129 to 132 atoms): 31 to 45 s each on 16 vCPUs (AMD EPYC).", "HSE06-D3(BJ) single point in our DFT code, with a search for lower electronic states (132 atoms): 24 s on one H100.", "ωB97M-V single point in our DFT code, with a search for lower electronic states (132 atoms): 40 s on one H100.", "rev-vdW-DF2 single point of a molecule in our DFT code, with a search for lower electronic states (3 atoms): 19 s on 8 vCPUs (AMD EPYC).", "RPBE single point of a molecule in our DFT code, with a search for lower electronic states (3 atoms): 10 s on 8 vCPUs (AMD EPYC).", "HSE06-D3(BJ) single point of a molecule in our DFT code, with a search for lower electronic states (3 atoms): 12 s on 8 vCPUs (AMD EPYC).", "ωB97M-V single point of a molecule in our DFT code, with a search for lower electronic states (3 atoms): 31 s on 8 vCPUs (AMD EPYC).", "HSE06-D3(BJ) single point in our DFT code, with a search for lower electronic states (129 atoms): 21 s on one H200.", "ωB97M-V single point in our DFT code, with a search for lower electronic states (129 atoms): 30 s on one H200.", "rev-vdW-DF2 single points on 3 structures in our DFT code, with a search for lower electronic states (132 atoms): 630 s on 16 vCPUs (Intel Xeon).", "RPBE single points on 3 structures in our DFT code, with a search for lower electronic states (132 atoms): 263 s on 16 vCPUs (Intel Xeon).", "HSE06-D3(BJ) single points on 3 structures in our DFT code, with a search for lower electronic states (132 atoms): 68 s on one H100.", "ωB97M-V single points on 3 structures in our DFT code, with a search for lower electronic states (132 atoms): 124 s on one H100.", "r²SCAN+rVV10 force constants by finite differences in our DFT code, 4 runs (129 to 132 atoms): 517 to 5,946 s each on 16 vCPUs (Intel Xeon).", "r²SCAN+rVV10 force constants by finite differences in our DFT code (3 atoms): 103 s on 8 vCPUs (AMD EPYC).", "single points of a molecule or a capped cluster in HSE06-D3(BJ), ωB97M-V, r²SCAN+rVV10, in a triple-zeta basis, in our DFT code, 2 runs (8 to 11 atoms): 6 to 9 s each on 8 vCPUs (AMD EPYC, Intel Xeon).", "CCSD(T) of a molecule or a capped cluster in a triple-zeta basis, with MP2 in a quadruple-zeta one, in our DFT code (8 atoms): 16 s on 8 vCPUs (Intel Xeon).", "CCSD(T) of a molecule or a capped cluster in a triple-zeta basis, with MP2 in a quadruple-zeta one, in our DFT code (11 atoms): 35 s on 16 vCPUs (Intel Xeon)."]}